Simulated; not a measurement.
{"series": "Core levels of the products of the adsorption of SF6 on the metals, nitrides and oxides that meet in selective deposition", "what_changes": "the surface", "about": "These values are gathered from the members' own records, and the series may have further members that aren't given here. A pair of members is compared in the methods that have both. The methods disagree on it if two put it in opposite orders, each by more than any stated margin, and it's otherwise too close to tell if one is within that margin. Signs are counted likewise. A percentage is null where the mean size is within the margin. Agreement between methods doesn't show that they're right.", "quantities": [{"quantity": "F 1s binding energy from the Fermi level, in eV", "methods_and_checks": ["Plane-wave PAW DFT in VASP 6.6.1, as the difference of total energies with and without a core hole, corrected on a surface for the hole's periodic images. Each functional takes the same structure, which r²SCAN+rVV10 in our DFT code relaxed, mostly from a learned potential's proposal. Each element's binding energies are tied to one measured line, so the functionals' agreement on their size shows little, and it's their changes between members that test them. The runs have a frozen core, and on our test molecules r²SCAN's 2p shifts of Al, Si, P and S were on average 6 to 7% larger than all-electron PySCF's, by up to 0.6 eV, and some metals' were off by as large a share or more. A small shift whose initial- and final-state parts nearly cancel can be off by a larger one. A member with unlike atoms of an element gives the sort that its note names. Unless the quantity names an element, that atom can be of another element from one member to the next, as the one that binds comes first. Outside metals each face has its own zero, its vacuum level, so a change of binding energy between faces includes that of their potentials, and spectra wouldn't show it as it stands. Members can differ in their site and coverage, and their own records have the known errors."], "members": [{"member": "bare Cu(111)", "note": "1s of F, bonded to 2 Cu of the surface; its sort is unchecked against measurements", "r²SCAN": 683.2, "RPBE": 683.17, "PBEsol": 683.25}, {"member": "bare Co(0001)", "note": "1s of F, bonded to 3 Co of the surface; its sort is unchecked against measurements", "r²SCAN": 683.84, "RPBE": 683.77, "PBEsol": 683.87}, {"member": "bare Ru(0001)", "note": "1s of F, bonded to 3 Ru of the surface; its sort is unchecked against measurements", "r²SCAN": 683.14, "RPBE": 683.15, "PBEsol": 683.28}, {"member": "Ru(0001), with a quarter layer of O in hcp hollows (2×2)", "note": "1s of F, bonded to 2 Ru of the surface; its sort is unchecked against measurements", "r²SCAN": 682.92, "RPBE": 682.93, "PBEsol": 683.06}, {"member": "bare Mo(110)", "note": "1s of F, bonded to 3 Mo of the surface; its sort is unchecked against measurements", "r²SCAN": 684.66, "RPBE": 684.6, "PBEsol": 684.73}, {"member": "Mo(110), with half a layer of O in threefold hollows (2×1)", "note": "1s of F, bonded to 3 Mo of the surface; its sort is unchecked against measurements", "r²SCAN": 684.52, "RPBE": 684.47, "PBEsol": 684.61}, {"member": "bare W(110)", "note": "1s of F, bonded to 3 W of the surface; its sort is unchecked against measurements", "r²SCAN": 684.64, "RPBE": 684.62, "PBEsol": 684.73}, {"member": "bare TiN(100)", "note": "1s of F, bonded to Ti of the surface; its sort is unchecked against measurements", "r²SCAN": 683.74, "RPBE": 683.67, "PBEsol": 683.72}, {"member": "TiN(111), with a full layer of O in the places of the next N, and H on one O in three", "note": "1s of F, bonded to Ti of the surface; its sort is unchecked against measurements", "r²SCAN": 684.75, "RPBE": 684.61, "PBEsol": 684.68}], "agreement": {"margin": 0.1, "all methods": {"on_each_member's_sign": {"agree": 9, "disagree": 0}, "on_each_pair's_order": {"agree": 30, "disagree": 0, "too_close_to_tell": 6}}, "RPBE against r²SCAN": {"on_each_member's_sign": {"agree": 9, "disagree": 0}, "on_each_pair's_order": {"agree": 31, "disagree": 0, "too_close_to_tell": 5}, "mean_difference": -0.0467, "mean_absolute_difference_as_percent_of_the_mean_size": 0.0, "mean_absolute_difference_in_changes_between_members_as_percent_of_their_mean_size": 6.2}, "PBEsol against r²SCAN": {"on_each_member's_sign": {"agree": 9, "disagree": 0}, "on_each_pair's_order": {"agree": 30, "disagree": 0, "too_close_to_tell": 6}, "mean_difference": 0.0578, "mean_absolute_difference_as_percent_of_the_mean_size": 0.0, "mean_absolute_difference_in_changes_between_members_as_percent_of_their_mean_size": 9.5}}}, {"quantity": "shift from free SF6's F bonded to S, in eV", "methods_and_checks": ["Plane-wave PAW DFT in VASP 6.6.1, as the difference of total energies with and without a core hole, corrected on a surface for the hole's periodic images. Each functional takes the same structure, which r²SCAN+rVV10 in our DFT code relaxed, mostly from a learned potential's proposal. Each element's binding energies are tied to one measured line, so the functionals' agreement on their size shows little, and it's their changes between members that test them. The runs have a frozen core, and on our test molecules r²SCAN's 2p shifts of Al, Si, P and S were on average 6 to 7% larger than all-electron PySCF's, by up to 0.6 eV, and some metals' were off by as large a share or more. A small shift whose initial- and final-state parts nearly cancel can be off by a larger one. A member with unlike atoms of an element gives the sort that its note names. Unless the quantity names an element, that atom can be of another element from one member to the next, as the one that binds comes first. Outside metals each face has its own zero, its vacuum level, so a change of binding energy between faces includes that of their potentials, and spectra wouldn't show it as it stands. Members can differ in their site and coverage, and their own records have the known errors."], "members": [{"member": "bare Cu(111)", "note": "1s of F, bonded to 2 Cu of the surface; counted from free SF6's F bonded to S; its sort is unchecked against measurements", "r²SCAN": -6.83, "RPBE": -6.81, "PBEsol": -6.62}, {"member": "bare Co(0001)", "note": "1s of F, bonded to 3 Co of the surface; counted from free SF6's F bonded to S; its sort is unchecked against measurements", "r²SCAN": -6.02, "RPBE": -6.04, "PBEsol": -5.82}, {"member": "bare Ru(0001)", "note": "1s of F, bonded to 3 Ru of the surface; counted from free SF6's F bonded to S; its sort is unchecked against measurements", "r²SCAN": -6.69, "RPBE": -6.57, "PBEsol": -6.34}, {"member": "Ru(0001), with a quarter layer of O in hcp hollows (2×2)", "note": "1s of F, bonded to 2 Ru of the surface; counted from free SF6's F bonded to S; its sort is unchecked against measurements", "r²SCAN": -6.75, "RPBE": -6.64, "PBEsol": -6.43}, {"member": "bare Mo(110)", "note": "1s of F, bonded to 3 Mo of the surface; counted from free SF6's F bonded to S; its sort is unchecked against measurements", "r²SCAN": -5.58, "RPBE": -5.54, "PBEsol": -5.32}, {"member": "Mo(110), with half a layer of O in threefold hollows (2×1)", "note": "1s of F, bonded to 3 Mo of the surface; counted from free SF6's F bonded to S; its sort is unchecked against measurements", "r²SCAN": -5.27, "RPBE": -5.21, "PBEsol": -5.03}, {"member": "bare W(110)", "note": "1s of F, bonded to 3 W of the surface; counted from free SF6's F bonded to S; its sort is unchecked against measurements", "r²SCAN": -5.33, "RPBE": -5.29, "PBEsol": -5.15}, {"member": "bare TiN(100)", "note": "1s of F, bonded to Ti of the surface; counted from free SF6's F bonded to S; its sort is unchecked against measurements", "r²SCAN": -8.43, "RPBE": -8.3, "PBEsol": -8.17}, {"member": "TiN(111), with a full layer of O in the places of the next N, and H on one O in three", "note": "1s of F, bonded to Ti of the surface; counted from free SF6's F bonded to S; its sort is unchecked against measurements", "r²SCAN": -6.65, "RPBE": -6.62, "PBEsol": -6.55}, {"member": "Si(100)-(2×1), with one H on each dimer atom", "note": "1s of F, bonded to Si of the surface; counted from free SF6's F bonded to S; its sort is unchecked against measurements", "r²SCAN": -4.12, "HSE06": -4.23, "PBEsol": -4.14}], "agreement": {"margin": 0.1, "all methods": {"on_each_member's_sign": {"agree": 10, "disagree": 0}, "on_each_pair's_order": {"agree": 39, "disagree": 0, "too_close_to_tell": 6}}, "PBEsol against r²SCAN": {"on_each_member's_sign": {"agree": 10, "disagree": 0}, "on_each_pair's_order": {"agree": 39, "disagree": 0, "too_close_to_tell": 6}, "mean_difference": 0.21, "mean_absolute_difference_as_percent_of_the_mean_size": 3.5, "mean_absolute_difference_in_changes_between_members_as_percent_of_their_mean_size": 9.0}, "RPBE against r²SCAN": {"on_each_member's_sign": {"agree": 9, "disagree": 0}, "on_each_pair's_order": {"agree": 31, "disagree": 0, "too_close_to_tell": 5}, "mean_difference": 0.0589, "mean_absolute_difference_as_percent_of_the_mean_size": 1.0, "mean_absolute_difference_in_changes_between_members_as_percent_of_their_mean_size": 5.4}}}, {"quantity": "S 2p3/2 binding energy from the Fermi level, in eV", "methods_and_checks": ["Plane-wave PAW DFT in VASP 6.6.1, as the difference of total energies with and without a core hole, corrected on a surface for the hole's periodic images. Each functional takes the same structure, which r²SCAN+rVV10 in our DFT code relaxed, mostly from a learned potential's proposal. Each element's binding energies are tied to one measured line, so the functionals' agreement on their size shows little, and it's their changes between members that test them. The runs have a frozen core, and on our test molecules r²SCAN's 2p shifts of Al, Si, P and S were on average 6 to 7% larger than all-electron PySCF's, by up to 0.6 eV, and some metals' were off by as large a share or more. A small shift whose initial- and final-state parts nearly cancel can be off by a larger one. A member with unlike atoms of an element gives the sort that its note names. Unless the quantity names an element, that atom can be of another element from one member to the next, as the one that binds comes first. Outside metals each face has its own zero, its vacuum level, so a change of binding energy between faces includes that of their potentials, and spectra wouldn't show it as it stands. Members can differ in their site and coverage, and their own records have the known errors."], "members": [{"member": "bare Cu(111)", "note": "2p3/2 of S in F3S (which has no bond to the surface), bonded to 3 F; its own record has a doubt; its sort is unchecked against measurements", "r²SCAN": 168.76, "RPBE": 168.43, "PBEsol": 168.39}, {"member": "bare Co(0001)", "note": "2p3/2 of S in F4S, bonded to 4 F; its sort is unchecked against measurements", "r²SCAN": 168.06, "RPBE": 167.95, "PBEsol": 167.99}, {"member": "bare Ru(0001)", "note": "2p3/2 of S in F3S, bonded to 3 F, and to Ru of the surface; its sort is unchecked against measurements", "r²SCAN": 167.18, "RPBE": 167.0, "PBEsol": 166.99}, {"member": "Ru(0001), with a quarter layer of O in hcp hollows (2×2)", "note": "2p3/2 of S in F3S (which has no bond to the surface), bonded to 3 F; its own record has a doubt; its sort is unchecked against measurements", "r²SCAN": 168.49, "RPBE": 168.2, "PBEsol": 168.15}, {"member": "bare Mo(110)", "note": "2p3/2 of S, bonded to 4 Mo of the surface; its sort is unchecked against measurements", "r²SCAN": 161.53, "RPBE": 161.63, "PBEsol": 161.74}, {"member": "Mo(110), with half a layer of O in threefold hollows (2×1)", "note": "2p3/2 of S in F3S, bonded to 3 F, and to O of the surface; its sort is unchecked against measurements", "r²SCAN": 168.21, "RPBE": 167.93, "PBEsol": 167.92}, {"member": "bare W(110)", "note": "2p3/2 of S in FS, bonded to F, and to 3 W of the surface; its sort is unchecked against measurements", "r²SCAN": 162.71, "RPBE": 162.75, "PBEsol": 162.82}, {"member": "bare TiN(100)", "note": "2p3/2 of S in F2S (which has no bond to the surface), bonded to 2 F; its own record has a doubt; its sort is unchecked against measurements", "r²SCAN": 164.82, "RPBE": 164.67, "PBEsol": 164.69}, {"member": "TiN(111), with a full layer of O in the places of the next N, and H on one O in three", "note": "2p3/2 of S in F4S (which has no bond to the surface), bonded to 4 F; its own record has a doubt; its sort is unchecked against measurements", "r²SCAN": 168.41, "RPBE": 168.15, "PBEsol": 168.14}], "agreement": {"margin": 0.1, "all methods": {"on_each_member's_sign": {"agree": 9, "disagree": 0}, "on_each_pair's_order": {"agree": 34, "disagree": 0, "too_close_to_tell": 2}}, "RPBE against r²SCAN": {"on_each_member's_sign": {"agree": 9, "disagree": 0}, "on_each_pair's_order": {"agree": 34, "disagree": 0, "too_close_to_tell": 2}, "mean_difference": -0.162, "mean_absolute_difference_as_percent_of_the_mean_size": 0.1, "mean_absolute_difference_in_changes_between_members_as_percent_of_their_mean_size": 5.8}, "PBEsol against r²SCAN": {"on_each_member's_sign": {"agree": 9, "disagree": 0}, "on_each_pair's_order": {"agree": 34, "disagree": 0, "too_close_to_tell": 2}, "mean_difference": -0.149, "mean_absolute_difference_as_percent_of_the_mean_size": 0.1, "mean_absolute_difference_in_changes_between_members_as_percent_of_their_mean_size": 7.8}}}, {"quantity": "shift from free SF6's S bonded to 6 F, in eV", "methods_and_checks": ["Plane-wave PAW DFT in VASP 6.6.1, as the difference of total energies with and without a core hole, corrected on a surface for the hole's periodic images. Each functional takes the same structure, which r²SCAN+rVV10 in our DFT code relaxed, mostly from a learned potential's proposal. Each element's binding energies are tied to one measured line, so the functionals' agreement on their size shows little, and it's their changes between members that test them. The runs have a frozen core, and on our test molecules r²SCAN's 2p shifts of Al, Si, P and S were on average 6 to 7% larger than all-electron PySCF's, by up to 0.6 eV, and some metals' were off by as large a share or more. A small shift whose initial- and final-state parts nearly cancel can be off by a larger one. A member with unlike atoms of an element gives the sort that its note names. Unless the quantity names an element, that atom can be of another element from one member to the next, as the one that binds comes first. Outside metals each face has its own zero, its vacuum level, so a change of binding energy between faces includes that of their potentials, and spectra wouldn't show it as it stands. Members can differ in their site and coverage, and their own records have the known errors."], "members": [{"member": "bare Cu(111)", "note": "2p3/2 of S in F3S (which has no bond to the surface), bonded to 3 F; counted from free SF6's S bonded to 6 F; its own record has a doubt; its sort is unchecked against measurements", "r²SCAN": -6.48, "RPBE": -6.52, "PBEsol": -6.25}, {"member": "bare Co(0001)", "note": "2p3/2 of S in F4S, bonded to 4 F; counted from free SF6's S bonded to 6 F; its sort is unchecked against measurements", "r²SCAN": -7.01, "RPBE": -6.82, "PBEsol": -6.48}, {"member": "bare Ru(0001)", "note": "2p3/2 of S in F3S, bonded to 3 F, and to Ru of the surface; counted from free SF6's S bonded to 6 F; its sort is unchecked against measurements", "r²SCAN": -7.86, "RPBE": -7.7, "PBEsol": -7.4}, {"member": "Ru(0001), with a quarter layer of O in hcp hollows (2×2)", "note": "2p3/2 of S in F3S (which has no bond to the surface), bonded to 3 F; counted from free SF6's S bonded to 6 F; its own record has a doubt; its sort is unchecked against measurements", "r²SCAN": -6.39, "RPBE": -6.34, "PBEsol": -6.12}, {"member": "bare Mo(110)", "note": "2p3/2 of S, bonded to 4 Mo of the surface; counted from free SF6's S bonded to 6 F; its sort is unchecked against measurements", "r²SCAN": -13.93, "RPBE": -13.48, "PBEsol": -13.09}, {"member": "Mo(110), with half a layer of O in threefold hollows (2×1)", "note": "2p3/2 of S in F3S, bonded to 3 F, and to O of the surface; counted from free SF6's S bonded to 6 F; its sort is unchecked against measurements", "r²SCAN": -6.78, "RPBE": -6.73, "PBEsol": -6.5}, {"member": "bare W(110)", "note": "2p3/2 of S in FS, bonded to F, and to 3 W of the surface; counted from free SF6's S bonded to 6 F; its sort is unchecked against measurements", "r²SCAN": -12.46, "RPBE": -12.13, "PBEsol": -11.83}, {"member": "bare TiN(100)", "note": "2p3/2 of S in F2S (which has no bond to the surface), bonded to 2 F; counted from free SF6's S bonded to 6 F; its own record has a doubt; its sort is unchecked against measurements", "r²SCAN": -12.56, "RPBE": -12.26, "PBEsol": -11.98}, {"member": "TiN(111), with a full layer of O in the places of the next N, and H on one O in three", "note": "2p3/2 of S in F4S (which has no bond to the surface), bonded to 4 F; counted from free SF6's S bonded to 6 F; its own record has a doubt; its sort is unchecked against measurements", "r²SCAN": -8.19, "RPBE": -8.06, "PBEsol": -7.87}, {"member": "Si(100)-(2×1), with one H on each dimer atom", "note": "2p3/2 of S in F4S (which has no bond to the surface), bonded to 4 F; counted from free SF6's S bonded to 6 F; its own record has a doubt; its sort is unchecked against measurements. Its energy was slow to settle, probably as electrons drifted into a level that the hole pulls down, so every functional's value may include some or all of that transfer.", "r²SCAN": -6.05, "HSE06": -5.74, "PBEsol": -5.88}], "agreement": {"margin": 0.1, "all methods": {"on_each_member's_sign": {"agree": 10, "disagree": 0}, "on_each_pair's_order": {"agree": 42, "disagree": 0, "too_close_to_tell": 3}}, "PBEsol against r²SCAN": {"on_each_member's_sign": {"agree": 10, "disagree": 0}, "on_each_pair's_order": {"agree": 42, "disagree": 0, "too_close_to_tell": 3}, "mean_difference": 0.431, "mean_absolute_difference_as_percent_of_the_mean_size": 4.9, "mean_absolute_difference_in_changes_between_members_as_percent_of_their_mean_size": 7.6}, "RPBE against r²SCAN": {"on_each_member's_sign": {"agree": 9, "disagree": 0}, "on_each_pair's_order": {"agree": 33, "disagree": 0, "too_close_to_tell": 3}, "mean_difference": 0.18, "mean_absolute_difference_as_percent_of_the_mean_size": 2.1, "mean_absolute_difference_in_changes_between_members_as_percent_of_their_mean_size": 5.5}}}, {"quantity": "shift from the substrate's own line, of a surface atom that the species has changed, in eV", "methods_and_checks": ["Plane-wave PAW DFT in VASP 6.6.1, as the difference of total energies with and without a core hole, corrected on a surface for the hole's periodic images. Each functional takes the same structure, which r²SCAN+rVV10 in our DFT code relaxed, mostly from a learned potential's proposal. Each element's binding energies are tied to one measured line, so the functionals' agreement on their size shows little, and it's their changes between members that test them. The runs have a frozen core, and on our test molecules r²SCAN's 2p shifts of Al, Si, P and S were on average 6 to 7% larger than all-electron PySCF's, by up to 0.6 eV, and some metals' were off by as large a share or more. A small shift whose initial- and final-state parts nearly cancel can be off by a larger one. A member with unlike atoms of an element gives the sort that its note names. Unless the quantity names an element, that atom can be of another element from one member to the next, as the one that binds comes first. Outside metals each face has its own zero, its vacuum level, so a change of binding energy between faces includes that of their potentials, and spectra wouldn't show it as it stands. Members can differ in their site and coverage, and their own records have the known errors."], "members": [{"member": "bare Cu(111)", "note": "2p3/2 of surface Cu bonded to 9 Cu, and to F of the species; its sort is unchecked against measurements", "r²SCAN": -0.39, "RPBE": -0.4, "PBEsol": -0.4}, {"member": "bare Co(0001)", "note": "2p3/2 of surface Co bonded to 9 Co, and to F of the species; its own record has a doubt; its sort is unchecked against measurements", "r²SCAN": -0.12, "RPBE": -0.2, "PBEsol": -0.21}, {"member": "bare Ru(0001)", "note": "3d5/2 of surface Ru bonded to 9 Ru, and to S of the species; its sort is unchecked against measurements", "r²SCAN": 0.04, "RPBE": 0.01, "PBEsol": -0.01}, {"member": "Ru(0001), with a quarter layer of O in hcp hollows (2×2)", "note": "3d5/2 of surface Ru bonded to 9 Ru, and to F of the species; its sort is unchecked against measurements", "r²SCAN": 0.05, "RPBE": 0.04, "PBEsol": 0.06}, {"member": "bare Mo(110)", "note": "3d5/2 of surface Mo bonded to 10 Mo, and to 2 F of the species; its sort is unchecked against measurements", "r²SCAN": 0.09, "RPBE": 0.07, "PBEsol": 0.08}, {"member": "Mo(110), with half a layer of O in threefold hollows (2×1)", "note": "3d5/2 of surface Mo bonded to O and 10 Mo, and to F of the species; its sort is unchecked against measurements", "r²SCAN": 0.44, "RPBE": 0.38, "PBEsol": 0.38}, {"member": "bare W(110)", "note": "4f7/2 of surface W bonded to 10 W, and to F of the species; the mean of 5 at -0.04 and 2 at 0.40 in r²SCAN; its sort is unchecked against measurements", "r²SCAN": 0.09, "RPBE": 0.07, "PBEsol": 0.08}, {"member": "bare TiN(100)", "note": "2p3/2 of surface Ti bonded to 5 N, and to F of the species; its sort is unchecked against measurements", "r²SCAN": 0.94, "RPBE": 0.83, "PBEsol": 0.81}, {"member": "TiN(111), with a full layer of O in the places of the next N, and H on one O in three", "note": "2p3/2 of surface Ti bonded to 3 O, and to 2 F of the species; its sort is unchecked against measurements", "r²SCAN": 1.76, "RPBE": 1.6, "PBEsol": 1.56}, {"member": "Si(100)-(2×1), with one H on each dimer atom", "note": "2p3/2 of surface Si bonded to 2 Si, and to 2 F of the species; its sort is unchecked against measurements", "r²SCAN": 2.38, "HSE06": 2.39, "PBEsol": 2.12}], "agreement": {"margin": 0.1, "all methods": {"on_each_member's_sign": {"agree": 6, "disagree": 0, "too_close_to_tell": 4}, "on_each_pair's_order": {"agree": 39, "disagree": 0, "too_close_to_tell": 6}}, "PBEsol against r²SCAN": {"on_each_member's_sign": {"agree": 6, "disagree": 0, "too_close_to_tell": 4}, "on_each_pair's_order": {"agree": 39, "disagree": 0, "too_close_to_tell": 6}, "mean_difference": -0.081, "mean_absolute_difference_as_percent_of_the_mean_size": 13.2, "mean_absolute_difference_in_changes_between_members_as_percent_of_their_mean_size": 10.5}, "RPBE against r²SCAN": {"on_each_member's_sign": {"agree": 5, "disagree": 0, "too_close_to_tell": 4}, "on_each_pair's_order": {"agree": 30, "disagree": 0, "too_close_to_tell": 6}, "mean_difference": -0.0556, "mean_absolute_difference_as_percent_of_the_mean_size": 12.8, "mean_absolute_difference_in_changes_between_members_as_percent_of_their_mean_size": 8.4}}}]}